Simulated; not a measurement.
{"material": "HfO2 with Ti on 18.8% of the cation sites, stress-free", "series": ["Fluorite oxides with 6 Ti on cation sites, in a cell of 32 formula units, stress-free: the host changes", "HfO2 with 6 X on cation sites, in a cell of 32 formula units, stress-free: the element X changes", "HfO2 with n Ti on cation sites, in a cell of 32 formula units, stress-free: the number n changes"], "method": "Plane-wave PAW DFT in our DFT code, with static nuclei, in a neutral periodic cell of 32 formula units, Hf26Ti6O64. Structures were searched with the learned potential PET-MAD, which also proposed the steps, and relaxed on r²SCAN+rVV10's forces at the k-point (¼, ¼, ¼). Values in r²SCAN, PBEsol and LDA are each relaxed again in that functional, on its own lattice, and HSE06's are single points on the r²SCAN+rVV10 structures. Energies, gaps and charges are taken on four k-points that include Γ, after a search for lower electronic states, which also tries spin in the main method, and in the others if the gap is narrow. A gap is between the last filled and the first empty level there, a defect's included. The smooth cutoff is centred at 570 eV, or 510 eV in HSE06. The cell's edges are free and its angles held. The polar phase's long axis is a, its polar and spacer layers alternate along b, and its polar axis is c. Space groups are those of the pure oxides. The starting state was tested for a plateau by relaxing its atoms further, towards 0.001 eV/Å, and then its cell if they moved, and any fall of over 0.5 meV per formula unit was kept. The reversed states and any minimum on a route weren't tested so. The cations are in one fixed quasi-random arrangement. Coordinations are Hoppe's effective ones, with their weighted bond lengths. The dopants' and vacancies' sites aren't searched again in the reversed state, so it can differ in energy. Uniform reversal is a climbing elastic band on which the rows of anions along c are held in step, as is the ions' net shift along a and b. The atoms are otherwise free. A barrier is its top over the starting state. That top wasn't tested for a second unstable direction, so a lower way may lie beside it. The polarisation is half the charge that a reversal moves along c, by Berry phases. Those phases, and the images' and the reversed state's energies, are at (¼, ¼, ¼). The steepest slope is the field along c at which the band's own path would run downhill throughout. Nothing is relaxed in a field, so it only estimates the intrinsic coercive field. Real films switch by nuclei and moving walls, at lower fields. The free path holds no atoms, and its barrier depends on the cell's size. It was searched with PET-MAD, on which its way between the saddles rests. The other methods have only the saddle that is highest in the main one.", "known_errors": ["The checks against measurements give mean differences, for r²SCAN+rVV10 unless another method is named. Our marks were set beforehand. A value's is in brackets, and changes between compositions or stresses have to be within 50% of their size, with 80% going the right way.", "The polarisation by the tetragonal route, against spontaneous ones inferred from Y-doped HfO2 films: 12% off on 3 values (mark 20%). This met our marks.", "That polarisation, against √3 times the remanent one of (111) HfO2 films with Ce, Y or Zr: 2.1 times as large on 5 values (mark 20%); the changes are 46% off; 2 of 2 go the right way. This missed our marks. A remanent value counts only the part of a film that is polar and switches.", "The steepest slope of a uniform reversal's energy against its polarisation, on the route where it's least, against the coercive fields along c of (111) HfO2 films with Ce, Y or Zr: 7.7 times as large on 5 values (mark 50%). This missed our marks. Films switch by nuclei and moving walls.", "Barriers have no measured values. Other dopants weren't checked, nor the effects of vacancies or strain.", "VASP's r²SCAN+rVV10 differs by 4% on 22 barriers (of 74 meV per formula unit on average).", "In undoped crystals, on 24 barriers (of 106 meV per formula unit on average), the differences from the RPA are 5% for r²SCAN+rVV10, 7% for r²SCAN, 5% for PBEsol, 9% for LDA and 12% for HSE06.", "The free path is searched twice, the second time harder, and the lower sound one is kept. ", "Our DFT code warns that the Berry phases' mesh is coarse, but 2×2×4 k-points changed 15 polarisations by 0.3% at most.", "Another quasi-random arrangement of the dopants changed 48 uniform barriers by 11% on average, and 37 meV per formula unit at most."], "doubts": ["Some of these results are doubtful; see the notes after them."], "starting_state": {"r²SCAN+rVV10": {"a_b_c_A": [5.208, 4.959, 5.003], "volume_per_cation_site_A3": 32.31, "by_element": {"Ti": {"coordination": 5.9, "bond_A": 2.011, "bader_charge_e": 2.35}, "Hf": {"coordination": 6.7, "bond_A": 2.123, "bader_charge_e": 2.73}, "O": {"coordination": 3.3, "bond_A": 2.098, "bader_charge_e": -1.33}}, "mean_anion_shifts_from_fluorite_A": {"tetragonal_along_a": 0.369, "polar_along_c": 0.274, "antipolar_along_c": 0.282}}, "gap_eV": {"r²SCAN+rVV10": 3.1, "HSE06": 4.35}}, "uniform_reversal": {"by the tetragonal structure": {"motion": "The threefold oxygens go back through their fluorite sites, and the same layers end polar.", "barrier_meV_per_formula_unit": {"r²SCAN+rVV10": 61.5, "r²SCAN": 51.5, "PBEsol": 59.1, "LDA": 68.2, "HSE06": 48.3}, "polarisation_uC_per_cm2": {"r²SCAN+rVV10": 53.4, "r²SCAN": 47.5, "PBEsol": 54.3, "LDA": 59.0}, "steepest_slope_as_a_field_there_and_back_MV_per_cm": {"r²SCAN+rVV10": [17.0, 11.7], "r²SCAN": [17.1, 15.0], "PBEsol": [16.1, 11.4], "LDA": [17.6, 13.3]}, "reversed_state's_energy_meV_per_formula_unit": {"r²SCAN+rVV10": -1.7, "r²SCAN": -1.6, "PBEsol": -1.6, "LDA": -1.3}, "r²SCAN+rVV10": {"tetragonal_minimum": "a distorted one, in which only 50% of the Hf and Zr that could have eight bonds keep them", "anions'_mean_travel_against_the_cations_A": 0.55, "effective_charge_of_an_anion_over_that_travel_e": -1.96, "images": {"charge_switched_uC_per_cm2": [0.0, 10.3, 20.4, 30.3, 37.9, 45.3, 49.7, 59.1, 70.1, 77.1, 86.3, 97.0, 106.8], "energy_meV_per_formula_unit": [0.0, 12.9, 45.5, 61.5, 53.3, 37.1, 29.0, 35.2, 41.8, 37.6, 23.6, 6.7, -1.7], "largest_force_left_eV_per_A": 0.05}}, "top": {"r²SCAN+rVV10": {"a_b_c_A": [5.223, 5.009, 5.008], "volume_per_cation_site_A3": 32.76, "by_element": {"Ti": {"coordination": 4.7, "bond_A": 1.934, "bader_charge_e": 2.34}, "Hf": {"coordination": 6.2, "bond_A": 2.111, "bader_charge_e": 2.73}, "O": {"coordination": 2.9, "bond_A": 2.072, "bader_charge_e": -1.33}}, "mean_anion_shifts_from_fluorite_A": {"tetragonal_along_a": 0.352, "polar_along_c": 0.113, "antipolar_along_c": 0.098}}, "gap_eV": {"r²SCAN+rVV10": 3.25, "HSE06": 4.5}}}, "with the layers changing roles": {"motion": "The spacer layers turn polar as the polar ones turn into spacers. Halfway is the Pbcn structure, or the tetragonal one where the antipolar shift vanishes.", "barrier_meV_per_formula_unit": {"r²SCAN+rVV10": 35.8, "PBEsol": 38.3}, "HSE06_along_the_band": {"about": "The r²SCAN+rVV10 top is image 3, where the start is 0. HSE06 was run on each inner image whose r²SCAN+rVV10 energy over the start is positive and exceeds 80% of HSE06's at that top, and its highest counts as its top. Its own path wasn't relaxed.", "energy_by_image_meV_per_formula_unit": {"1": -3.5, "2": -0.9, "3": -6.9, "4": -19.5, "5": -40.8, "6": -56.9, "7": -49.8, "8": -31.2, "9": -17.4, "10": -14.0, "11": -20.4}}, "polarisation_uC_per_cm2": {"r²SCAN+rVV10": 49.1, "r²SCAN": 43.5, "PBEsol": 49.9, "LDA": 58.6}, "steepest_slope_as_a_field_there_and_back_MV_per_cm": {"r²SCAN+rVV10": [9.8, 12.8], "r²SCAN": [14.1, 16.0], "PBEsol": [9.3, 12.7], "LDA": [12.1, 14.2]}, "reversed_state's_energy_meV_per_formula_unit": {"r²SCAN+rVV10": -6.1, "r²SCAN": -11.6, "PBEsol": -5.0, "LDA": -1.8}, "antipolar_shift_near_halfway_A": {"r²SCAN+rVV10": 0.39, "r²SCAN": 0.39, "PBEsol": 0.39, "LDA": 0.39}, "r²SCAN+rVV10": {"anions'_mean_travel_against_the_cations_A": 0.508, "effective_charge_of_an_anion_over_that_travel_e": -1.95, "images": {"charge_switched_uC_per_cm2": [0.0, 10.2, 22.3, 35.6, 42.2, 48.6, 52.6, 58.0, 63.7, 70.2, 79.9, 89.1, 98.1], "energy_meV_per_formula_unit": [0.0, 7.9, 25.2, 35.9, 32.1, 19.4, 9.8, 13.7, 24.6, 29.6, 19.9, 2.4, -6.1], "largest_force_left_eV_per_A": 0.03}}, "top": {"r²SCAN+rVV10": {"a_b_c_A": [5.455, 4.937, 5.059], "volume_per_cation_site_A3": 34.05, "by_element": {"Ti": {"coordination": 5.5, "bond_A": 1.962, "bader_charge_e": 2.37}, "Hf": {"coordination": 5.8, "bond_A": 2.084, "bader_charge_e": 2.73}, "O": {"coordination": 2.9, "bond_A": 2.056, "bader_charge_e": -1.33}}, "mean_anion_shifts_from_fluorite_A": {"tetragonal_along_a": 0.489, "polar_along_c": 0.1, "antipolar_along_c": 0.315}}, "gap_eV": {"r²SCAN+rVV10": 3.53, "HSE06": 4.8}}}, "across the cation planes": {"motion": "The threefold oxygens go on through a plane of cations, by the Pbcm structure. That moves charge the opposite way to the other two routes.", "barrier_meV_per_formula_unit": {"r²SCAN+rVV10": 120.3, "r²SCAN": 134.7, "PBEsol": 119.1, "LDA": 115.7, "HSE06": 145.1}, "polarisation_uC_per_cm2": {"r²SCAN+rVV10": 70.6, "r²SCAN": 75.2, "PBEsol": 69.9, "LDA": 67.7}, "steepest_slope_as_a_field_there_and_back_MV_per_cm": {"r²SCAN+rVV10": [14.4, 14.4], "r²SCAN": [14.9, 15.2], "PBEsol": [14.9, 14.9], "LDA": [15.7, 15.4]}, "reversed_state's_energy_meV_per_formula_unit": {"r²SCAN+rVV10": -1.7, "r²SCAN": -1.6, "PBEsol": -1.7, "LDA": -1.3}, "r²SCAN+rVV10": {"anions'_mean_travel_against_the_cations_A": 0.7, "effective_charge_of_an_anion_over_that_travel_e": -2.03, "images": {"charge_switched_uC_per_cm2": [0.0, 9.7, 21.6, 35.4, 51.4, 69.2, 88.8, 105.9, 119.9, 131.8, 141.3], "energy_meV_per_formula_unit": [0.0, 8.5, 37.7, 76.5, 108.2, 120.3, 107.4, 75.1, 35.7, 6.7, -1.7], "largest_force_left_eV_per_A": 0.03}}, "top": {"r²SCAN+rVV10": {"a_b_c_A": [5.202, 4.893, 4.961], "volume_per_cation_site_A3": 31.57, "by_element": {"Ti": {"coordination": 5.5, "bond_A": 1.972, "bader_charge_e": 2.34}, "Hf": {"coordination": 6.4, "bond_A": 2.118, "bader_charge_e": 2.72}, "O": {"coordination": 3.1, "bond_A": 2.074, "bader_charge_e": -1.32}}, "mean_anion_shifts_from_fluorite_A": {"tetragonal_along_a": 0.361, "polar_along_c": 0.612, "antipolar_along_c": 0.612}}, "gap_eV": {"r²SCAN+rVV10": 3.27, "HSE06": 4.46}}}}, "easiest_uniform_route": {"r²SCAN+rVV10": "with the layers changing roles", "PBEsol": "with the layers changing roles", "LDA": "by the tetragonal structure"}, "lowest_free_path_found": {"search": "PET-MAD relaxed 14 paths, towards 3 reversed states. The one that was kept, by its r²SCAN+rVV10 top, began as the route with the layers changing roles, taken as a moving front. It has 2 high summits in PET-MAD, of which r²SCAN+rVV10 refined 1.", "barrier_meV_per_formula_unit": {"r²SCAN+rVV10": 29.3, "r²SCAN": 8.3, "PBEsol": 31.8, "LDA": 72.7}, "PET-MAD": {"deepest_well_on_the_way_under_both_polar_states_meV_per_formula_unit": 15}, "r²SCAN+rVV10": {"barrier_eV_per_cell": 0.94, "barrier_over_the_lowest_uniform_one": 0.82, "rows_of_oxygen_at_the_top": {"under a fifth of the way": 2, "on their way": 14, "over four fifths of the way": 0}}, "top": {"r²SCAN+rVV10": {"a_b_c_A": [5.455, 4.934, 5.063], "volume_per_cation_site_A3": 34.07, "by_element": {"Ti": {"coordination": 5.4, "bond_A": 1.955, "bader_charge_e": 2.37}, "Hf": {"coordination": 5.9, "bond_A": 2.086, "bader_charge_e": 2.73}, "O": {"coordination": 2.9, "bond_A": 2.056, "bader_charge_e": -1.33}}, "mean_anion_shifts_from_fluorite_A": {"tetragonal_along_a": 0.49, "polar_along_c": 0.094, "antipolar_along_c": 0.314}}, "gap_eV": {"r²SCAN+rVV10": 3.6, "HSE06": 4.87}}}, "changes": {"from": "HfO2, stress-free", "the barrier to uniform reversal by the tetragonal structure, in meV per formula unit": {"r²SCAN+rVV10": -24.1, "r²SCAN": -33.1, "PBEsol": -20.7, "LDA": -10.7, "HSE06": -31.9, "methods_agree_on_the_sign": "yes"}, "the barrier to uniform reversal with the layers changing roles, in meV per formula unit": {"methods_agree_on_the_sign": "yes"}, "the barrier to uniform reversal across the cation planes, in meV per formula unit": {"r²SCAN+rVV10": -47.4, "r²SCAN": -47.3, "PBEsol": -51.4, "LDA": -50.5, "HSE06": -55.0, "methods_agree_on_the_sign": "yes"}, "the barrier on the lowest free path found, in meV per formula unit": {"r²SCAN+rVV10": -31.6, "r²SCAN": -57.1, "PBEsol": -28.2, "methods_agree_on_the_sign": "no", "note": "The two paths lead to different reversed states, by different routes, which the methods can rank differently."}, "the polarisation that reverses by the tetragonal structure, in μC/cm²": {"r²SCAN+rVV10": -0.5, "r²SCAN": -4.7, "PBEsol": -0.1, "LDA": 2.1, "methods_agree_on_the_sign": "no"}, "the polarisation that reverses across the cation planes, in μC/cm²": {"r²SCAN+rVV10": 2.4, "r²SCAN": 5.9, "PBEsol": 2.2, "LDA": 0.3, "methods_agree_on_the_sign": "too close to tell"}}, "r²SCAN+rVV10_structure_at_the_top_with_the_layers_changing_roles": {"cell_A": [[10.909, 0.0, 0.0], [0.0, 9.873, 0.0], [0.0, 0.0, 10.117]], "fractional_positions": {"Ti": "0.0321 0.9988 0.0123; 0.2191 0.5043 0.2675; 0.4771 0.2636 0.2720; 0.5285 0.5013 0.5223; 0.4725 0.7514 0.7592; 0.7190 0.4959 0.2734", "Hf": "0.0178 0.0073 0.5057; 0.9820 0.2464 0.2596; 0.9726 0.2406 0.7604; 0.0315 0.5058 0.0092; 0.0205 0.4999 0.5130; 0.9792 0.7482 0.2593; 0.9749 0.7518 0.7620; 0.2327 0.0027 0.2584; 0.2246 0.0056 0.7608; 0.2826 0.2573 0.0235; 0.2677 0.2431 0.5065; 0.2295 0.5022 0.7581; 0.2769 0.7428 0.0041; 0.2718 0.7451 0.5102; 0.5201 0.0006 0.0192; 0.5150 0.0109 0.5018; 0.4726 0.2418 0.7576; 0.5285 0.5085 0.0048; 0.4772 0.7398 0.2642; 0.7274 0.0026 0.2604; 0.7184 0.0031 0.7633; 0.7770 0.2522 0.0156; 0.7691 0.2407 0.5084; 0.7304 0.5066 0.7578; 0.7730 0.7447 0.0164; 0.7687 0.7438 0.5071", "O": "0.1670 0.1272 0.1142; 0.1037 0.1360 0.3693; 0.1455 0.1366 0.6212; 0.0762 0.1124 0.8684; 0.0769 0.3966 0.1760; 0.1792 0.4003 0.4239; 0.0700 0.3972 0.6808; 0.1815 0.3955 0.9247; 0.1725 0.6209 0.1209; 0.0854 0.6212 0.3633; 0.1584 0.6241 0.6130; 0.1005 0.6378 0.8679; 0.0768 0.8983 0.1726; 0.1737 0.8948 0.4220; 0.0712 0.8966 0.6694; 0.1785 0.8994 0.9292; 0.4250 0.1469 0.1235; 0.3531 0.1229 0.3670; 0.3922 0.1105 0.6203; 0.3318 0.1312 0.8701; 0.3227 0.3696 0.1967; 0.4371 0.3598 0.4364; 0.3204 0.3505 0.6733; 0.4313 0.3576 0.9258; 0.4199 0.6326 0.1089; 0.3271 0.6254 0.3535; 0.4184 0.6227 0.6111; 0.3500 0.6187 0.8632; 0.3347 0.8674 0.1620; 0.4206 0.8559 0.4237; 0.3179 0.8444 0.6831; 0.4299 0.8545 0.9139; 0.6701 0.1178 0.1095; 0.5952 0.1439 0.3635; 0.6419 0.1324 0.6202; 0.5780 0.1191 0.8673; 0.5691 0.3875 0.1814; 0.6800 0.4005 0.4290; 0.5701 0.3989 0.6756; 0.6797 0.3995 0.9250; 0.6680 0.6155 0.1262; 0.5839 0.6178 0.3747; 0.6605 0.6191 0.6105; 0.5919 0.6397 0.8616; 0.5774 0.8898 0.1803; 0.6710 0.9004 0.4296; 0.5608 0.8861 0.6738; 0.6784 0.8974 0.9315; 0.9224 0.1249 0.1079; 0.8520 0.1132 0.3688; 0.8960 0.1135 0.6199; 0.8245 0.1370 0.8600; 0.8189 0.3623 0.1920; 0.9300 0.3444 0.4331; 0.8208 0.3530 0.6732; 0.9304 0.3568 0.9296; 0.9225 0.6351 0.1068; 0.8312 0.6161 0.3558; 0.9061 0.6237 0.6164; 0.8446 0.6276 0.8675; 0.8245 0.8545 0.1804; 0.9242 0.8496 0.4286; 0.8154 0.8512 0.6790; 0.9319 0.8704 0.9305"}}, "notes_on_the_results": {"doubts": ["On the route with the layers changing roles none of HSE06's inner points lies above the start, so it's given no barrier.", "The structure found as the free path's top lies no higher than an end of its path in HSE06 (-14.3 meV per formula unit), so it's no top there, and isn't given as a barrier.", "The free path's top lies at 0.26 eV a cell in PET-MAD and 0.94 in r²SCAN+rVV10, where an atom has moved 0.08 Å from the path. So the search is a poor guide here, and it wasn't tested that this saddle still joins the two states."]}, "run_times": ["tighter r²SCAN+rVV10 relaxations of the phases in our DFT code, 15 runs (96 atoms): 81 to 271 s each on 8 vCPUs (Intel Xeon).", "one route's r²SCAN+rVV10 relaxations and elastic bands in our DFT code, with starts and steps from PET-MAD, 3 runs (96 atoms): 963 to 1,431 s each on 4 vCPUs (AMD EPYC).", "one route's r²SCAN+rVV10 relaxations and elastic bands in our DFT code, with starts and steps from PET-MAD (96 atoms): 1,996 s on 8 vCPUs (AMD EPYC).", "a search for paths with PET-MAD, and its r²SCAN+rVV10 saddles in our DFT code, 2 runs (96 atoms): 540 to 828 s each on 16 vCPUs (AMD EPYC).", "r²SCAN+rVV10 single points in our DFT code, with a search for lower electronic states and Bader charges (96 atoms): 707 s on 16 vCPUs (AMD EPYC).", "the phases, bands and saddle relaxed again in r²SCAN, in our DFT code, with steps from PET-MAD (96 atoms): 1,506 s on 8 vCPUs (AMD EPYC).", "tighter r²SCAN relaxations of the phases in our DFT code (96 atoms): 562 s on 8 vCPUs (Intel Xeon).", "r²SCAN single points in our DFT code, with a search for lower electronic states (96 atoms): 455 s on 16 vCPUs (AMD EPYC).", "the phases, bands and saddle relaxed again in PBEsol, in our DFT code, with steps from PET-MAD (96 atoms): 983 s on 8 vCPUs (AMD EPYC).", "tighter PBEsol relaxations of the phases in our DFT code (96 atoms): 515 s on 8 vCPUs (Intel Xeon).", "PBEsol single points in our DFT code, with a search for lower electronic states (96 atoms): 84 s on 16 vCPUs (AMD EPYC).", "the phases, bands and saddle relaxed again in LDA, in our DFT code, with steps from PET-MAD (96 atoms): 1,266 s on 8 vCPUs (AMD EPYC).", "tighter LDA relaxations of the phases in our DFT code (96 atoms): 731 s on 8 vCPUs (Intel Xeon).", "LDA single points in our DFT code, with a search for lower electronic states (96 atoms): 66 s on 16 vCPUs (AMD EPYC).", "HSE06 single points in our DFT code, with a search for lower electronic states (96 atoms): 75 s on one H200.", "r²SCAN+rVV10 single points in our DFT code, with a search for lower electronic states and Berry phases (96 atoms): 936 s on 16 vCPUs (AMD EPYC).", "r²SCAN single points in our DFT code, with a search for lower electronic states and Berry phases (96 atoms): 963 s on 16 vCPUs (AMD EPYC).", "PBEsol single points in our DFT code, with a search for lower electronic states and Berry phases (96 atoms): 332 s on 16 vCPUs (AMD EPYC).", "LDA single points in our DFT code, with a search for lower electronic states and Berry phases (96 atoms): 240 s on 16 vCPUs (AMD EPYC).", "r²SCAN+rVV10 single points in our DFT code, with a search for lower electronic states, 2 runs (96 atoms): 219 to 230 s each on 8 vCPUs (AMD EPYC).", "HSE06 single points in our DFT code, with a search for lower electronic states (96 atoms): 107 s on one H100."]}